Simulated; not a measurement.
{"formula": "LaPtAs", "space_group": "P6_3/mmc", "property": "electric field gradients and quadrupole couplings", "method": {"name": "r²SCAN", "program": "dft", "known_error": "In our tests on 74 crystals, 83 quadrupole couplings of various elements lay typically 10% from the measured ones, and within 25% four times in five, though small ones can be far off."}, "notes": ["The gradients are for atoms at rest. Vzz is the tensor's principal value of largest size. A coupling is the size of eQVzz/h, for the isotope's tabulated quadrupole moment Q (Stone, IAEA, INDC(NDS)-0833, 2021).", "Spin–orbit coupling is left out, which can move the gradients at and beside Pt. In our tests it moved some heavy elements' by next to nothing, and Bi's in Bi₂Se₃ by over half."], "caution": "Some of these results are doubtful; see the notes after them.", "structure": {"cell": {"a": 4.369, "c": 8.195}, "sites": [["La", "2a", 0, 0, 0], ["Pt", "2c", "1/3", "2/3", 0.25], ["As", "2d", "1/3", "2/3", 0.75]], "relaxed_in": "r²SCAN", "starting_structure": "a calculated one from the Alexandria database"}, "values": {"sites": {"La": {"Vzz_1e21_V_per_m2": -1.3, "asymmetry": 0.0, "isotope": "139La", "quadrupole_coupling_size_MHz": 6.46, "highest_NQR_line_MHz": 1.38}, "Pt": {"Vzz_1e21_V_per_m2": null}, "As": {"Vzz_1e21_V_per_m2": -12.7, "asymmetry": 0.0, "Vzz_axis": "along c", "isotope": "75As", "quadrupole_coupling_size_MHz": 95.6, "highest_NQR_line_MHz": 47.8}}}, "ground_state": {"method": "r²SCAN", "program": "dft", "energy_above_hull_meV_per_atom": 0, "magnetic_order": "none"}, "notes_on_the_results": {"notes": ["In 10²¹ V/m², Vzz comes out as +40.4 (asymmetry 0.00) at Pt. That isn't given as a value, since it's what is left of large parts that cancel, on which our codes have disagreed.", "By Löwdin's projections, As's p orbital along the axis of Vzz holds 1.41 electrons, and the two across it 1.22 each on average. These counts move charge from anions to cations, so they compare only between sites with like neighbours, and to about 0.03 electron. In our tests an imbalance of under 0.2 electron followed the gradient poorly.", "At La, a coarser mesh of k-points may change the gradient by up to a quarter, or by 0.04 × 10²¹ V/m² where it is small."]}, "run_times": {"this_property": ["r²SCAN single point with electric field gradients (6 atoms, 3,610 k-points): 11 s on 16 vCPUs (AMD EPYC).", "r²SCAN single point with electric field gradients (6 atoms, 1,800 k-points): 20 s on 4 vCPUs (AMD EPYC).", "r²SCAN single point (6 atoms, 726 k-points): 16 s on 4 vCPUs (AMD EPYC).", "Together these used 5.3 vCPU-minutes."]}}